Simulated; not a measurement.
{"formula": "KAcZnS3", "space_group": "P2_1/m", "property": "effective masses", "method": {"name": "r²SCAN+rVV10 without spin–orbit coupling or phonons, as the bare bands' conductivity masses, averaged over each edge's carriers at 300 K", "program": "The DFT code and BoltzTraP2 26.3.1", "known_error": "In our tests against HSE06 with spin–orbit coupling, r²SCAN's mean masses were 8% off for the electrons of 12 semiconductors and 13% off for the holes of nine, which were mostly too light."}, "notes": ["A carrier's mass is the harmonic mean over directions.", "The distance to the next band is the least at one k-point, among the states within 0.1 eV of the edge.", "Spin–orbit coupling on its heavy atoms can change the masses markedly.", "Coordinates of k are in the reciprocal axes of the conventional cell.", "The remaining notes are on the crystal's structure and ground state.", "The gap in r²SCAN+rVV10 is typically 20 to 30% too narrow, by our tests."], "structure": {"cell": {"a": 9.03, "b": 4.223, "c": 9.272, "beta": 99.85}, "sites": [["K", "2e", 0.1715, 0.25, 0.2104], ["Zn", "2e", 0.0792, 0.25, 0.6024], ["Ac", "2e", 0.656, 0.25, 0.1663], ["S", "2e", 0.1139, 0.25, 0.8505], ["S", "2e", 0.5723, 0.25, 0.8446], ["S", "2e", 0.8257, 0.25, 0.4872]], "relaxed_in": "r²SCAN+rVV10", "starting_structure": "a calculated one from the Alexandria database"}, "values": {"electron_mass_mₑ": 0.51, "electron_masses_by_direction_mₑ": {"along b": 0.27, "at 19° from the normal to the bc plane": 0.65, "at 19° from c": 1.4}, "electron_density_of_states_mass_mₑ": 0.55, "effective_density_of_conduction_states_at_300_K_per_cm3": 1e+19, "conduction_bottom_at": "Γ", "distance_to_the_next_conduction_band_eV": 0.08, "hole_mass_mₑ": 2.3, "hole_masses_by_direction_mₑ": {"along b": 1.1, "at 8° from a": 4.4, "at 8° from the normal to the ab plane": 5.8}, "hole_density_of_states_mass_mₑ": 3.9, "effective_density_of_valence_states_at_300_K_per_cm3": 1.9e+20, "valence_top_at": "zone-boundary point k = (0, 0, 0.5)", "distance_to_the_next_valence_band_eV": 0.0}, "ground_state": {"method": "r²SCAN+rVV10", "program": "dft", "energy_above_hull_meV_per_atom": 88, "magnetic_order": "none"}, "run_times": {"this_property": ["r²SCAN+rVV10 single point with band energies, 6 runs (12 atoms, 24 k-points): from 15 s (bands at 48 k-points) to 53 s (bands at 320 k-points) on 16 vCPUs (Intel Xeon), summing to 3.4 min.", "BoltzTraP2, band interpolation and Boltzmann transport (12 atoms, 9 bands, 634 irreducible k-points): 39 s on 4 vCPUs (Intel Xeon).", "Together these used 57 vCPU-minutes."]}}